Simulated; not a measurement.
{"capacitor": "A film of polar (Pca2₁) Hf₀.₅Zr₀.₅O₂ (001), 8 cation planes thick, at the polar bulk's lattice, between Mo(110) electrodes, with W in place of all the outermost cations and 1 O added for each outermost cation at the top face", "model": "It's a periodic stack at 0 K, which starts as one domain with abrupt, coherent interfaces, though the search may move their outermost anions. One slab of the electrode joins the film's top to the next image's bottom, which shorts the capacitor. The cell's area is 79.2 Å², each plane has 6 of the film's cations, and the electrodes are strained onto it. The alloy is one ordered arrangement, with the same composition in every layer, so its gap can differ from a random alloy's. Unless a change is named, the film starts stoichiometric, with each face ending in half of a plane of O, one for each outermost cation. Polarisation is counted from the cubic fluorite's, with every O kept between its two planes of cations.", "method": "Plane-wave PAW DFT in VASP 6.6.1 at 520 eV, with 2 irreducible k-points, Gaussian smearing of 0.15 eV and no spin. For each face the learned potential PET-MAD proposed structures, from a basin-hopping search of the registry and the outermost atoms' places, at one orientation of the electrode. Where it found several low ones, they were ranked by three DFT steps each, in a film of 6 cation planes whose middle was held as in the bulk. The whole stack's atoms and its third cell vector were then relaxed in r²SCAN+rVV10, with PET-MAD proposing the steps. Every other method is a single point on that structure. A barrier is the distance from the Fermi level to the film's band edge, extrapolated to its outermost cations along the straight line of the electrostatic potential at its middle's atoms, whose slope is the field. In a polar (001) fluorite that line is fitted with a tail from each face, which falls to 31% a plane, so its field is the one that the middle would have without the faces' distortions. r²SCAN+rVV10's edges are those of a crystal that repeats the film's middle, on a Γ-centred mesh and without spin–orbit coupling. Each other method's edges are those, moved by its difference from r²SCAN+rVV10 in the bulk. r²SCAN+rVV10, PBEsol, LDA and RPBE, whose gaps are too small, are each self-consistent in the whole stack, as is TASK, whose gap is wider. The values with HSE06's edges keep r²SCAN+rVV10's potential and Fermi level in the stack. The polarisation is the Berry phase of the crystal that repeats the middle, and the displacement field adds the electrons' response to the film's field, by PBEsol's optical permittivity. A layer's offset is null where it lacks a fifth or more of the bulk's anions. A contact is a pair within 1.2 times the sum of its covalent radii, and isn't a bond where anions lie between two metals.", "known_errors": "These ideal interfaces miss our marks against measured ones, which are rough, oxidised and full of defects. Our 52 barriers with HSE06's edges are a mean of 0.6 eV (28%) off, counting three that we couldn't calculate as wholly wrong, and their changes between electrodes 0.47 eV (94%), with 71% of signs right. In GaN the Fermi level always came out too near the valence band, by up to 1.2 eV. In our own tests, HSE06 in the whole stack differed from its edges alone by a mean of 0.15 eV, and by up to 0.7 (25%). An electrode twice as thick moved two stacks' barriers by up to 0.07 eV (3%), and Quantum ESPRESSO matched VASP's PBEsol barriers to a mean of 0.01 eV (under 1%). The barriers' changes on switching also miss our mark. Eight are a mean of 0.7 eV (130%) from measured ones, which is worse than guessing no change. SrRuO₃'s screening length on BaTiO₃ is 2.1 and 3.4 times two measured ones. An electrode twice as thick moved two stacks' changes by 0.05 eV (14 and 10%). The four built-in voltages that we checked against measurements were a mean of 1.3 V (about 190%) off, and two had the wrong sign. These energies have no measured values to be checked against. Faces of nearly the same energy can have very different barriers, and the search can miss a lower one. Between HfO₂, Hf₀.₅Zr₀.₅O₂ and ZrO₂ on one electrode, beyond the usual shift between those films, 30% of the barriers differed by over 0.25 eV (14% of their mean), and the worst by 2.5 eV, which can reverse the change on switching. So such a difference may come from the face that was found, and not from the film or electrode.", "numerical_checks": {"polarised_upwards": "The relaxation took 7 DFT points, and left a largest force of 0.054 eV/Å. With the faces' tails fitted, r²SCAN+rVV10's voltage across the film, as the top's barrier less the bottom's, is -0.01 V, where a plain line gives -0.26. A single point with spin ended with moments of up to 0.71 µB, on W, and an energy 0.076 eV a cell lower. A finer k-mesh moves PBEsol's barriers by up to 0.014 eV (0.3% of its gap), and the voltage across the film from -0.010 to -0.024 V. Spin moves r²SCAN+rVV10's barriers by up to 0.020 eV (0.4% of its gap), and the voltage across the film from -0.015 to 0.003 V.", "polarised_downwards": "The relaxation took 12 DFT points, and left a largest force of 0.022 eV/Å. With the faces' tails fitted, r²SCAN+rVV10's voltage across the film, as the top's barrier less the bottom's, is 1.00 V, where a plain line gives 0.77. A single point with spin kept some moments, but changed the energy by under 0.005 eV a cell, which is too little to tell whether the stack is magnetic. A finer k-mesh moves PBEsol's barriers by up to 0.016 eV (0.4% of its gap), and the voltage across the film from 0.923 to 0.906 V (by 2%)."}, "the_film's_bulk": {"lattice": "stress-free", "atoms_in_its_cell": 12, "that_cell's_r²SCAN+rVV10_edges_A": [5.245, 5.035, 5.057], "angles_deg": [90.0, 90.0, 90.0], "gaps_eV": {"r²SCAN+rVV10": 4.59, "PBEsol": 4.03, "LDA": 3.97, "RPBE": 4.14, "TASK": 5.33, "HSE06": 5.75}, "the_polar_phase's_r²SCAN+rVV10_polarisation_across_the_film_uC_per_cm2": 54.7, "its_PBEsol_optical_permittivity": 5.22}, "the_electrodes": {"crystal": "bcc Mo", "face": "Mo(110)", "r²SCAN+rVV10_bulk_a_b_c_A": [3.14, 3.14, 3.14], "principal_strains_to_fit_the_film_percent": [2.6, 0.7], "atomic_planes": 5, "atoms_in_its_first_plane": {"Mo": 11}}, "on_switching": {"about": "Each polarity has its own lowest interfaces, so these include any change in their bonding or registry, which a real electrode may not follow. The effective screening length is ε₀ times the barrier's change over the displacement field's, and is negative where that bonding outweighs the imperfect screening.", "the_bottom_electrode": {"electron_barrier_with_the_polarisation_pointing_away_less_towards_it_eV": {"r²SCAN+rVV10": 0.16, "PBEsol": 0.14, "LDA": 0.14, "RPBE": 0.14, "TASK": 0.16, "the_methods_agree_in_sign": "yes", "PBEsol_on_a_finer_k-mesh": 0.14, "r²SCAN+rVV10_with_spin": 0.14}, "r²SCAN+rVV10_effective_screening_length_A": 0.015}, "the_top_electrode": {"electron_barrier_with_the_polarisation_pointing_away_less_towards_it_eV": {"r²SCAN+rVV10": 0.85, "PBEsol": 0.79, "LDA": 0.8, "RPBE": 0.79, "TASK": 0.89, "the_methods_agree_in_sign": "yes", "PBEsol_on_a_finer_k-mesh": 0.79, "r²SCAN+rVV10_with_spin": 0.85}, "r²SCAN+rVV10_effective_screening_length_A": 0.077}, "built-in_voltage_as_the_top's_electron_barrier_less_the_bottom's_interpolated_to_no_displacement_field_V": {"r²SCAN+rVV10": 0.55, "PBEsol": 0.51, "LDA": 0.52, "RPBE": 0.49, "TASK": 0.66, "the_methods_agree_in_sign": "yes"}, "mean_of_the_two_electron_barriers_upwards_less_downwards_eV": {"r²SCAN+rVV10": -0.34, "PBEsol": -0.33, "LDA": -0.33, "RPBE": -0.33, "TASK": -0.36, "the_methods_agree_in_sign": "yes"}, "energy_polarised_upwards_less_downwards_J_per_m2": {"r²SCAN+rVV10": -0.49, "PBEsol": -0.44, "LDA": -0.52, "RPBE": -0.24, "the_methods_agree_in_sign": "yes", "PBEsol_on_a_finer_k-mesh": -0.45, "r²SCAN+rVV10_with_spin": -0.5}, "r²SCAN+rVV10_voltage_on_the_top_electrode_that_would_make_both_equally_stable_to_first_order_V": 0.5}, "what_the_change_does": {"about": "These are against the same capacitor with no change. The changed face was searched afresh, so they include any change in its reconstruction or registry, which can outweigh a small change's own effect.", "without_the_change": "It stays polar, with 98% of the bulk's polarisation across its middle.", "polarised_upwards": {"outcome": "It stays polar, with 99% of the bulk's polarisation across its middle.", "shift_of_the_top's_electron_barrier_eV": {"r²SCAN+rVV10": 0.08, "PBEsol": 0.05, "LDA": 0.06, "RPBE": 0.04, "TASK": 0.18, "the_methods_agree_in_sign": "too close to tell"}}, "polarised_downwards": {"outcome": "It stays polar, with 83% of the bulk's polarisation across its middle, though at a face it became distorted.", "shift_of_the_top's_electron_barrier_eV": {"r²SCAN+rVV10": 0.84, "PBEsol": 0.77, "LDA": 0.8, "RPBE": 0.77, "TASK": 0.98, "the_methods_agree_in_sign": "yes"}}}, "polarised_upwards": {"outcome": "It stays polar, with 99% of the bulk's polarisation across its middle.", "between_the_outermost_cation_planes_A": 17.57, "barriers_at_the_bottom_and_top_eV": {"HSE06's edges on r²SCAN+rVV10's line-up": {"for_electrons": [2.01, 1.99], "for_holes": [3.77, 3.78]}, "r²SCAN+rVV10": {"for_electrons": [1.58, 1.57], "for_holes": [3.03, 3.04]}, "PBEsol": {"for_electrons": [1.32, 1.31], "for_holes": [2.73, 2.74]}, "LDA": {"for_electrons": [1.27, 1.27], "for_holes": [2.73, 2.73]}, "RPBE": {"for_electrons": [1.39, 1.36], "for_holes": [2.77, 2.8]}, "TASK": {"for_electrons": [1.9, 1.98], "for_holes": [3.45, 3.36]}, "PBEsol_on_a_finer_k-mesh": {"for_electrons": [1.33, 1.31], "for_holes": [2.71, 2.74]}, "r²SCAN+rVV10_with_spin": {"for_electrons": [1.56, 1.57], "for_holes": [3.05, 3.05]}}, "upward_field_in_the_film_MV_per_cm": {"r²SCAN+rVV10": -0.1, "PBEsol": -0.1, "LDA": 0.0, "RPBE": -0.1, "TASK": 0.5}, "r²SCAN+rVV10_in_the_middle": {"upward_polarisation_of_its_structure_at_no_field_uC_per_cm2": 54.0, "upward_displacement_field_uC_per_cm2": 54.0, "strain_across_the_film_percent": -0.1}, "r²SCAN+rVV10_cation_planes_from_the_bottom": {"height_A": [0.0, 2.5, 5.04, 7.57, 10.1, 12.62, 15.13, 17.57], "cations'_offset_above_their_layer's_anions_A": [null, 0.27, 0.28, 0.29, 0.29, 0.3, 0.31, 0.37], "that_offset_in_the_bulk_A": [0.29, 0.29, 0.29, 0.29, 0.29, 0.29, 0.29, 0.29], "states_at_the_Fermi_level_per_eV_and_cation": [0.09, 0.0053, 0.00027, 3.5e-05, 0.0002, 0.0024, 0.046, 0.99], "cations'_mean_Bader_charge_e": [2.45, 2.67, 2.67, 2.67, 2.67, 2.67, 2.66, 2.15]}, "r²SCAN+rVV10_interfaces": {"bottom": {"outermost_cations_to_the_electrode's_first_plane_A": 2.79, "that_plane's_buckling_A": 0.27, "outermost_non-metals'_heights_beyond_those_cations_A": {"O": [1.13, 1.18, 1.22, 1.34, 1.34, 1.47]}, "contacts_from_the_film_to_the_electrode": [{"pair": "O–Mo", "per_nm2": 18.9, "shortest_and_mean_A": [2.07, 2.19]}, {"pair": "Zr–Mo", "per_nm2": 13.9, "shortest_and_mean_A": [2.94, 3.41]}, {"pair": "Hf–Mo", "per_nm2": 12.6, "shortest_and_mean_A": [2.94, 3.41]}], "Bader_charge_of_the_electrode's_nearer_half_e_per_nm2": 3.02, "outermost_non-metals'_mean_Bader_charges_e": {"O": -1.25}, "search": "PET-MAD relaxed 192 structures, and DFT tried 4. In J/m² over the chosen one they had 0.00, 0.04, 0.14, 0.15 in r²SCAN+rVV10, roughly, and 0.00, 0.05, 0.10, 0.11 on PET-MAD."}, "top": {"outermost_cations_to_the_electrode's_first_plane_A": 2.56, "that_plane's_buckling_A": 0.3, "outermost_non-metals'_heights_beyond_those_cations_A": {"O": [0.13, 0.28, 0.29, 0.39, 0.4, 0.65, 0.87, 0.92, 1.23, 1.28, 1.32, 1.41]}, "contacts_from_the_film_to_the_electrode": [{"pair": "O–Mo", "per_nm2": 26.5, "shortest_and_mean_A": [2.02, 2.17]}, {"pair": "W–Mo", "per_nm2": 26.5, "shortest_and_mean_A": [2.72, 3.22]}], "Bader_charge_of_the_electrode's_nearer_half_e_per_nm2": 6.21, "outermost_non-metals'_mean_Bader_charges_e": {"O": -1.06}, "search": "PET-MAD relaxed 192 structures, and DFT tried 4. In J/m² over the chosen one they had 0.08, 0.03, 0.14, 0.00 in r²SCAN+rVV10, roughly, and -0.11, -0.02, -0.00, 0.00 on PET-MAD."}}, "r²SCAN+rVV10_structure": {"formula": "O102Hf21Zr21W6Mo55", "cell_A": [[5.245, 0.0, 0.0], [0.005, 15.105, 0.0], [1.03, 2.645, 31.618]], "only_these_atoms_are_printed": "those from 0.7 Å inside the outermost cations' planes to 3.7 Å outside", "atoms_x_y_z_A": "Mo 3.39 13.14 -2.94; Mo 0.67 14.67 -2.94; Mo 2.09 6.32 -2.88; Mo 4.92 4.99 -2.84; Mo 3.86 10.61 -2.83; Mo 2.42 3.50 -2.74; Mo 0.95 11.86 -2.73; Mo 1.52 9.31 -2.71; Mo 3.00 0.78 -2.70; Mo 5.19 2.10 -2.68; Mo 4.35 7.65 -2.67; O 1.33 4.95 -1.47; O 4.12 3.69 -1.34; O 3.36 9.17 -1.34; O 0.70 13.45 -1.22; O 3.30 14.30 -1.18; O 0.62 8.32 -1.13; Hf 5.05 14.97 -0.05; Zr 2.43 7.64 -0.03; Zr 2.41 12.70 -0.03; Hf 5.05 9.99 -0.01; Zr 2.56 2.52 0.02; Hf 5.11 4.98 0.09; O 0.78 1.57 0.62; O 3.39 5.97 0.68; O 3.39 11.02 0.70; W 2.85 9.99 17.47; W 0.34 7.66 17.54; W 0.27 12.60 17.56; W 2.89 14.96 17.60; W 0.20 2.53 17.61; W 3.01 5.04 17.67; O 4.43 11.03 17.71; O 4.37 0.96 17.86; O 1.75 11.45 17.86; O 1.75 1.42 17.97; O 1.48 6.09 17.98; O 4.03 6.60 18.22; O 2.03 8.48 18.45; O 5.02 4.28 18.50; O 0.45 14.16 18.81; O 3.06 13.35 18.85; O 2.43 3.64 18.89; O 4.86 8.89 18.98; Mo 1.13 5.08 19.98; Mo 2.39 11.69 19.99; Mo 1.67 2.12 20.03; Mo 4.46 0.86 20.04; Mo 4.13 3.40 20.13; Mo 2.05 14.60 20.17; Mo 3.01 9.09 20.19; Mo 4.76 13.05 20.21; Mo 0.73 7.65 20.23; Mo 0.05 10.51 20.24; Mo 3.59 6.26 20.28"}}, "polarised_downwards": {"outcome": "It stays polar, with 83% of the bulk's polarisation across its middle, though at a face it became distorted.", "between_the_outermost_cation_planes_A": 17.94, "barriers_at_the_bottom_and_top_eV": {"HSE06's edges on r²SCAN+rVV10's line-up": {"for_electrons": [1.84, 2.84], "for_holes": [3.95, 2.95]}, "r²SCAN+rVV10": {"for_electrons": [1.42, 2.42], "for_holes": [3.21, 2.21]}, "PBEsol": {"for_electrons": [1.18, 2.1], "for_holes": [2.88, 1.96]}, "LDA": {"for_electrons": [1.13, 2.07], "for_holes": [2.88, 1.94]}, "RPBE": {"for_electrons": [1.25, 2.16], "for_holes": [2.92, 2.02]}, "TASK": {"for_electrons": [1.74, 2.87], "for_holes": [3.62, 2.49]}, "PBEsol_on_a_finer_k-mesh": {"for_electrons": [1.19, 2.1], "for_holes": [2.87, 1.96]}}, "upward_field_in_the_film_MV_per_cm": {"r²SCAN+rVV10": 5.6, "PBEsol": 5.1, "LDA": 5.3, "RPBE": 5.1, "TASK": 6.3}, "r²SCAN+rVV10_in_the_middle": {"upward_polarisation_of_its_structure_at_no_field_uC_per_cm2": -45.6, "upward_displacement_field_uC_per_cm2": -43.1, "strain_across_the_film_percent": 0.1}, "r²SCAN+rVV10_cation_planes_from_the_bottom": {"height_A": [0.0, 2.5, 5.03, 7.56, 10.09, 12.64, 15.15, 17.94], "cations'_offset_above_their_layer's_anions_A": [null, -0.24, -0.26, -0.25, -0.25, -0.23, -0.23, 0.21], "that_offset_in_the_bulk_A": [-0.29, -0.29, -0.29, -0.29, -0.29, -0.29, -0.29, -0.29], "states_at_the_Fermi_level_per_eV_and_cation": [0.15, 0.0068, 0.00055, 4.3e-05, 7.6e-05, 0.001, 0.016, 0.75], "nearest_phase_of_each_pair_of_neighbouring_layers": ["polar downwards", "polar downwards", "polar downwards", "polar downwards", "polar downwards", "polar downwards", "distorted"], "cations'_mean_Bader_charge_e": [2.3, 2.66, 2.67, 2.67, 2.67, 2.67, 2.68, 2.42]}, "r²SCAN+rVV10_interfaces": {"bottom": {"outermost_cations_to_the_electrode's_first_plane_A": 2.6, "that_plane's_buckling_A": 0.31, "outermost_non-metals'_heights_beyond_those_cations_A": {"O": [0.32, 0.4, 0.52, 0.88, 0.89, 1.09]}, "contacts_from_the_film_to_the_electrode": [{"pair": "O–Mo", "per_nm2": 11.4, "shortest_and_mean_A": [2.11, 2.17]}, {"pair": "Hf–Mo", "per_nm2": 13.9, "shortest_and_mean_A": [2.79, 3.3]}, {"pair": "Zr–Mo", "per_nm2": 13.9, "shortest_and_mean_A": [2.82, 3.21]}], "the_film_is_reconstructed_here": "Its atoms under the outermost cations lie up to 1.1 Å from the bulk's sites.", "Bader_charge_of_the_electrode's_nearer_half_e_per_nm2": 0.5, "outermost_non-metals'_mean_Bader_charges_e": {"O": -1.26}, "search": "PET-MAD relaxed 192 structures, and DFT tried 4. In J/m² over the chosen one they had 0.17, 0.00, 0.04, 0.03 in r²SCAN+rVV10, roughly, and -0.03, 0.00, 0.01, 0.01 on PET-MAD."}, "top": {"outermost_cations_to_the_electrode's_first_plane_A": 2.65, "that_plane's_buckling_A": 0.34, "outermost_non-metals'_heights_beyond_those_cations_A": {"O": [0.57, 0.62, 0.67, 0.69, 0.83, 0.88, 0.94, 1.05, 1.06, 1.08, 1.15, 1.26]}, "contacts_from_the_film_to_the_electrode": [{"pair": "O–Mo", "per_nm2": 26.5, "shortest_and_mean_A": [2.03, 2.18]}, {"pair": "W–Mo", "per_nm2": 24.0, "shortest_and_mean_A": [2.76, 3.26]}], "the_film_is_reconstructed_here": "Its atoms under the outermost cations lie up to 0.7 Å from the bulk's sites.", "Bader_charge_of_the_electrode's_nearer_half_e_per_nm2": 6.63, "outermost_non-metals'_mean_Bader_charges_e": {"O": -1.07}, "search": "PET-MAD relaxed 192 structures, and DFT tried 4. In J/m² over the chosen one they had 0.00, 0.20, 0.19, 0.12 in r²SCAN+rVV10, roughly, and 0.00, 0.08, 0.11, 0.12 on PET-MAD."}}, "r²SCAN+rVV10_structure": {"formula": "O102W6Hf21Zr21Mo55", "cell_A": [[5.245, 0.0, 0.0], [0.005, 15.105, 0.0], [0.145, -6.619, 31.864]], "only_these_atoms_are_printed": "those from 0.7 Å inside the outermost cations' planes to 3.7 Å outside", "atoms_x_y_z_A": "Mo 2.85 0.63 -2.76; Mo 0.01 2.00 -2.70; Mo 1.27 8.88 -2.63; Mo 0.94 11.63 -2.62; Mo 1.60 6.17 -2.62; Mo 3.85 10.26 -2.60; Mo 2.24 3.37 -2.60; Mo 3.99 7.50 -2.59; Mo 4.60 4.87 -2.52; Mo 0.55 14.34 -2.51; Mo 3.27 12.92 -2.44; O 4.02 1.19 -1.09; O 3.67 3.76 -0.89; O 3.83 8.86 -0.88; O 1.19 8.98 -0.52; O 0.66 14.39 -0.40; O 3.26 13.26 -0.32; Zr 2.51 10.37 -0.12; Zr 2.47 5.23 -0.11; Hf 5.20 7.51 -0.08; Hf 5.16 12.56 -0.02; Zr 2.54 0.03 0.06; Hf 5.01 2.57 0.26; W 0.63 4.87 17.89; W 3.30 12.72 17.94; W 0.69 9.96 17.94; W 3.28 2.67 17.95; W 3.30 7.65 17.96; W 0.64 14.98 17.97; O 4.73 1.44 18.51; O 2.24 11.11 18.56; O 4.85 11.44 18.61; O 2.20 6.03 18.63; O 2.06 1.09 18.77; O 4.81 6.53 18.82; O 4.27 4.09 18.89; O 4.27 14.24 19.00; O 1.72 8.52 19.01; O 1.63 3.58 19.02; O 1.65 13.43 19.10; O 4.48 9.03 19.20; Mo 3.32 6.40 20.47; Mo 4.44 0.84 20.49; Mo 2.43 11.94 20.50; Mo 0.50 7.64 20.53; Mo 5.10 10.54 20.58; Mo 1.17 5.03 20.59; Mo 1.99 14.80 20.62; Mo 1.55 2.23 20.63; Mo 2.76 9.22 20.65; Mo 4.68 13.11 20.68; Mo 3.91 3.53 20.81"}}, "run_times": ["r²SCAN+rVV10 relaxation of the film's bulk crystal in VASP (12 atoms): 974 s on 32 vCPUs (AMD EPYC).", "r²SCAN+rVV10, PBEsol, LDA, RPBE, TASK band edges of the film's bulk crystal in VASP (12 atoms): 110 s on 32 vCPUs (AMD EPYC).", "HSE06 band edges of the film's bulk crystal in VASP (12 atoms): 2,856 s on 32 vCPUs (AMD EPYC).", "r²SCAN+rVV10 Berry phases and PBEsol optical permittivity of the film's bulk crystal in VASP (12 atoms): 1,084 s on 32 vCPUs (AMD EPYC).", "r²SCAN+rVV10 relaxation of an electrode's bulk crystal in VASP (2 atoms): 164 s on 16 vCPUs (AMD EPYC).", "search for an interface's structure with the learned potential PET-MAD, 4 runs (127 to 133 atoms): 531 to 1,125 s each on 32 vCPUs (AMD EPYC, Intel Xeon).", "first relaxation of a capacitor with the learned potential PET-MAD, 18 runs (163 to 205 atoms): 16 to 82 s each on 8 vCPUs (AMD EPYC, Intel Xeon).", "r²SCAN+rVV10 relaxation of a capacitor in VASP, with steps from PET-MAD, 19 runs (163 to 205 atoms): 1,521 to 6,731 s each on 32 vCPUs (AMD EPYC, Intel Xeon).", "r²SCAN+rVV10 single point of a capacitor in VASP, with Bader charges by critic2, 3 runs (199 to 205 atoms): 1,117 to 2,275 s each on 32 vCPUs (AMD EPYC, Intel Xeon).", "PBEsol, LDA, RPBE single points of a capacitor in VASP, 3 runs (199 to 205 atoms): 1,864 to 2,089 s each on 32 vCPUs (AMD EPYC).", "PBEsol single point of a capacitor in VASP, 3 runs (199 to 205 atoms): 1,144 to 1,817 s each on 32 vCPUs (AMD EPYC).", "r²SCAN+rVV10 single point of a capacitor with spin in VASP, 3 runs (199 to 205 atoms): 3,269 to 4,545 s each on 32 vCPUs (AMD EPYC).", "TASK single point of a capacitor in VASP, 3 runs (199 to 205 atoms): 952 to 3,344 s each on 32 vCPUs (AMD EPYC, Intel Xeon).", "r²SCAN+rVV10 band edges and Berry phase of a crystal that repeats the film's middle in VASP, 3 runs (12 atoms): 76 to 97 s each on 32 vCPUs (AMD EPYC, Intel Xeon)."]}